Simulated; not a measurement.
{"formula": "RbCr3F9", "space_group": "P6/mmm", "property": "electric field gradients and quadrupole couplings", "method": {"name": "r²SCAN+U (U = 1 eV on Cr)", "program": "dft", "known_error": "In our tests on 74 crystals, none a known magnet or with a U, 83 quadrupole couplings lay typically 10% from the measured ones, but small ones can be far off, and in four salts with nearly degenerate d orbitals Fe's Mössbauer splittings were mostly 1.6 to 3 times too large."}, "notes": ["The gradients are for atoms at rest. Vzz is the tensor's principal value of largest size. A coupling is the size of eQVzz/h, for the isotope's tabulated quadrupole moment Q (Stone, IAEA, INDC(NDS)-0833, 2021). A site's number counts its element's sites in the structure's order.", "The gradients are those of the magnetic state, whose order, uneven filling of the orbitals or slight distortion can give a site a gradient or an asymmetry that the structure's symmetry forbids. Where it makes a site's atoms differ, the largest is given. An NQR line leaves out the hyperfine field of that order, which would split it.", "The remaining notes are on the crystal's structure and ground state.", "r²SCAN+U can choose the wrong magnetic order, or give one to a crystal that really has none."], "caution": "Some of these results are doubtful; see the notes after them.", "values": {"sites": {"Rb": {"Vzz_1e21_V_per_m2": 2.66, "asymmetry": 0.0, "Vzz_axis": "along c", "isotope": "87Rb", "quadrupole_coupling_size_MHz": 8.58, "highest_NQR_line_MHz": 4.29}, "Cr": {"Vzz_1e21_V_per_m2": -5.0, "asymmetry": 0.27, "isotope": "53Cr", "quadrupole_coupling_size_MHz": 18.1, "highest_NQR_line_MHz": 9.18}, "F1": {"Vzz_1e21_V_per_m2": 13.0, "asymmetry": 0.05}, "F2": {"Vzz_1e21_V_per_m2": 9.96, "asymmetry": 0.43}}}, "structure": {"cell": {"a": 7.393, "c": 3.939}, "sites": [["Rb", "1a", 0, 0, 0], ["Cr", "3g", 0.5, 0, 0.5], ["F", "3f", 0.5, 0, 0], ["F", "6m", 0.2024, 0.4048, 0.5]], "relaxed_in": "r²SCAN+U (U = 1 eV on Cr)", "starting_structure": "a calculated one from the Alexandria database"}, "ground_state": {"method": "r²SCAN+U", "program": "dft", "energy_above_hull_meV_per_atom": 3, "magnetic_order": "ferromagnetic"}, "notes_on_the_results": {"notes": ["At Cr, F1 and F2, a coarser mesh of k-points may change the gradient by up to a quarter, or by 0.04 × 10²¹ V/m² where it is small.", "The remaining notes are on the crystal's structure and ground state.", "The electrons with a U may settle in several states, and this is the lowest that a search found in this cell.", "The ground state's Fermi level lies about 0.7 eV above a gap of about 1.5 eV, with 1 electron between them for every 13 atoms.", "The crystal comes out as a metal with its U, which suits insulators: a U favours moments, and an order of charges or orbitals that would open a gap can be missed."]}, "run_times": {"this_property": ["r²SCAN+U single point with electric field gradients, 2 runs (13 atoms, spin-polarised): 16 s (637 k-points) and 37 s (1,296 k-points) on 16 vCPUs (Intel Xeon)."]}}